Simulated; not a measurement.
{"formula": "Ba2UBe2P4", "space_group": "C2/m", "property": "magnetic ground state among collinear orders", "method": {"name": "r²SCAN", "program": "dft", "known_error": "On compounds of Ce, Yb and the actinides in our tests, it told rightly whether a magnet has a net moment or is an antiferromagnet in 29 of 41, and gave moments to 30 of 43 that have no magnetic order. Its competing phases and elements may have used any of our builds. Put on one zero, their energies agreed within 0.13 meV per atom in nine of ten, but about one magnetic run in fifty ended in another state."}, "notes": ["The moments are spins alone, and a site's is that within a sphere whose radius is about 0.4 of its atom's shortest bond.", "A label such as P2 counts that element's sites, in the structure's order.", "The values with spin–orbit coupling rest on a further run, with no atom moved and the spins started along c. All the others leave it out. A small change in an actinide's spin doesn't show that the coupling matters little.", "The polarisation is averaged over about 0.1 eV.", "A partly filled 5f shell has several states in r²SCAN, and a calculation can end in one that is up to 0.1 eV per atom above the lowest, with another gap and another ranking of the magnetic orders. In our tests, r²SCAN's volumes for metals with moments on uranium ran from 4% too small to 7% too large.", "The moments on uranium are the spins alone, without the orbital moment, which opposes the spin and is usually as large or larger. The real moments on uranium, and their order, may be quite different, and in many such metals they vanish.", "r²SCAN can give a metal moments that are too large, or that the real one lacks, and can choose the wrong order."], "caution": "Some of these results are doubtful; see the notes after them.", "structure": {"cell": {"a": 14.726, "b": 3.969, "c": 7.468, "beta": 110.6}, "sites": [["Ba", "4i", 0.1356, 0, 0.573], ["U", "2a", 0, 0, 0], ["Be", "4i", 0.3244, 0, 0.0199], ["P", "4i", 0.2037, 0, 0.1511], ["P", "4i", 0.4743, 0, 0.2353]], "relaxed_in": "r²SCAN", "starting_structure": "a calculated one from the Alexandria database"}, "values": {"magnetic_order": "ferromagnetic", "kind_of_order_is_decided_in_this_method": false, "net_moment_μB_per_formula_unit": 1.96, "magnetisation_T": 0.11, "site_moments_μB": {"U": 1.87, "P2": -0.05}, "spin_polarisation_at_fermi_level_percent": 79, "with_spin_orbit": {"sizes_of_spin_moments_μB": {"U": 1.71}, "net_spin_moment_μB_per_formula_unit": 1.84}, "without_it_on_the_same_k_points": {"sizes_of_spin_moments_μB": {"U": 1.87}, "net_spin_moment_μB_per_formula_unit": 1.96}, "list_of_orders": [{"order": "spins opposed in none of the U–U pairs at 3.97 Å, all at 7.47 Å and none at 7.63 Å", "energy_meV_per_magnetic_atom": -0.9}, {"order": "parallel spins", "energy_meV_per_magnetic_atom": 0}, {"order": "spins opposed in none of the U–U pairs at 3.97 Å, half at 7.47 Å and none at 7.63 Å", "energy_meV_per_magnetic_atom": 0.4}, {"order": "spins opposed in none of the U–U pairs at 3.97 Å, all at 7.47 Å and all at 7.63 Å", "energy_meV_per_magnetic_atom": 2.9}, {"order": "spins opposed in all of the U–U pairs at 3.97 Å, none at 7.47 Å and half at 7.63 Å", "energy_meV_per_magnetic_atom": 86}]}, "ground_state": {"method": "r²SCAN", "program": "dft", "energy_above_hull_meV_per_atom": 17}, "notes_on_the_results": {"notes": ["By their coarse meshes of k-points, the list's energies can be several meV off.", "The magnetic order is undecided, since the lowest states are too close to rank with confidence. One of them has opposed spins and no net moment, and the values are for another.", "This is the lowest state found from nine collinear starts. The list's distances and energies, per U, are from rougher runs with fewer k-points, on the structure relaxed from parallel spins. With the full k-points, and relaxed only where that promised a gain, the best other state lies 0.1 meV per U higher. The list leaves out further states, from +4.5 up.", "It isn't a half-metal: the minority spin has a gap of 0.81 eV, but the Fermi level lies 0.21 eV above it. DFT can miss strong correlation in the 5f bands of uranium, so the real states at the Fermi level may be quite different.", "Spin–orbit coupling takes the ground state's density of states at the Fermi level from 0.16 to 0.20 per eV per atom."]}}